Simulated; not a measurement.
{"formula": "Y6MoO12", "space_group": "R-3", "property": "point defect", "of": {"defect": "Y vacancy"}, "method": {"name": "HSE06 supercell at one k-point, with the atoms relaxed from where r²SCAN left them after a search in PBEsol, and corrected for its size, with r²SCAN's changes of energy in a larger supercell of 152 atoms", "program": "VASP 6.6.1, with our DFT code for the band gap and the permittivities, and pydefect 0.10.1 for the correction", "known_error": "This sort of defect wasn't checked systematically, but donors' levels deeper than 0.1 eV were 0.3 eV from measured ones on average, and anion vacancies' 0.5 eV; it binds localised holes less deeply than our study in r²SCAN, by up to 2 eV in the widest gaps; those tests had no larger supercell and no relaxation in the hybrid."}, "notes": ["Charges from +3 to −3 were calculated, in a supercell of 76 atoms whose images lie 9.8 Å apart. There, at one mean-value k-point, away from Γ, VASP relaxed 64 defect structures with PBEsol, and then, with r²SCAN, the best at each charge that the defect held. A relaxation stops, often at its first step in the second functional, once it is predicted to gain under 4 meV more in the first or 8 meV in the second, and that gain is counted. One that runs out of steps may have up to 50 meV left. The size correction (after Kumagai and Oba) uses a static permittivity of 18 to 32 by axis.", "At a charge of −1 or above, the vacancy's holes can bond the anions around it in many ways. So further starting structures brought those anions together, or moved one towards the empty site. The most promising new structures, if any, were also relaxed in r²SCAN, and count where it finds them clearly lower. A still lower one isn't ruled out.", "Only the nearest neighbours are listed, so longer bonds may be left out.", "In such a compound of Mo, HSE06's gap may be too wide as well as too narrow, and the levels' depths err with it.", "The remaining notes are on the crystal's structure and ground state.", "The gap in r²SCAN is typically 20 to 30% too narrow, by our tests."], "structure": {"cell": {"a": 9.75, "c": 9.326}, "sites": [["Y", "18f", 0.0424, 0.2551, 0.6439], ["Mo", "3a", 0, 0, 0], ["O", "18f", 0.032, 0.2235, 0.4003], ["O", "18f", 0.038, 0.1828, 0.8879]], "relaxed_in": "r²SCAN", "starting_structure": "a calculated one from the Materials Cloud three-dimensional crystals database, as copied in the data set Massive Atomic Diversity"}, "values": {"host_band_gap_eV": 3.85, "stable_charges": null, "transition_levels": [{"charges": "+3/+2", "above_valence_band_eV": null, "below_conduction_band_eV": null}, {"charges": "+2/+1", "above_valence_band_eV": 1.19, "below_conduction_band_eV": 2.67}, {"charges": "+1/-3", "above_valence_band_eV": 1.73, "below_conduction_band_eV": 2.12}]}, "ground_state": {"method": "r²SCAN", "program": "our DFT code", "energy_above_hull_meV_per_atom": 0, "magnetic_order": "none"}, "notes_on_the_results": {"notes": ["VASP then relaxed the perfect cell and eight of the defect's structures in HSE06, on the same lattice. The perfect cell's atoms moved by up to 0.02 Å, which gained 0.09 eV, and the defect's structures were given the same moves beforehand. The valence-band top is the perfect cell's highest level, moved by r²SCAN's step from its k-point to the true top. The gap of 3.85 eV is HSE06's by our DFT code on r²SCAN's structure, plus the 0.21 eV by which relaxing widened it at the cell's k-point.", "The study in r²SCAN has these doubts. At a charge of +3, but for the move of the valence-band top to HSE06's, holes are bound hardly more deeply than in the perfect crystal, if at all, and may lie on the host. So that charge isn't counted. By this method a hole also traps itself in the perfect crystal, by 0.74 eV, so no more than the rest of its depth binds it to the defect. Whether a charge more positive than +1 is stable isn't known, since that turns on an energy that this method can't give. The hybrid started only from its structures, so a level beside a charge of +3 isn't settled here either.", "With r²SCAN, VASP also relaxed the states that are stable or nearly so in a larger supercell, of 152 atoms whose images lie 12.9 Å apart, and corrected them likewise. That changed their energies by −0.14 eV at +3, +0.08 eV at +1, +0.11 eV at 0, +0.03 eV at −1, −0.01 eV at −2 and −0.05 eV at −3. HSE06 wasn't run in that cell, and its energies at those charges are given the same changes.", "As the Fermi level rises through the gap, the defect's charge seems to go from +3 to +2, then +1, then −3. (+3/+2) isn't settled, and came out 0.68 eV above the valence-band top and 3.18 eV below the conduction-band bottom. (+2/+1) lies 1.19 eV above the valence-band top and 2.67 eV below the conduction-band bottom. (+1/−3) lies 1.73 eV above the valence-band top and 2.12 eV below the conduction-band bottom. It takes more than one electron at once (negative U), and there the charge 0 lies 0.30 eV higher, −1 lies 0.17 eV higher and −2 lies 0.17 eV higher.", "Counting from the valence-band top, the study from r²SCAN's energies, in HSE06's gap of 3.64 eV on r²SCAN's structure, has (+3/+1) unsettled at 0.92 eV; (+1/−2) at 1.58 eV; (−2/−3) at 1.69 eV. That study's energy at a charge of −2 isn't plain r²SCAN's, whose self-interaction tends to spread a carrier. The trapped hole's energy is taken from its orbital, as calculated in the same structure without that carrier. Not all of that study's levels are settled.", "At a charge of −3, its 6 nearest O (at first 2.18 to 2.42 Å away) move by 0.1 to 0.4 Å outwards. At a charge of +1, one O atom nearby moves 2.1 Å, into the empty site, and then has 2 O at 1.44 Å. At a charge of +2, with one unpaired electron and 77% of the atoms' spin on two O, one O atom nearby moves 2.1 Å, into the empty site, and then has 2 O at 1.31 to 1.36 Å. At a charge of +3, one O atom nearby moves 1.1 Å towards the site, and then has 2 O at 1.40 to 1.49 Å, while 3 other O atoms move 0.6 to 1.1 Å towards the site, and 4 atoms have between them formed 3 O–O bonds of 1.39 to 1.49 Å.", "At a charge of −1 it can rearrange, but the best such structure that was found misses being stable by 0.17 eV where it comes nearest: its 6 nearest O (at first 2.18 to 2.42 Å away) move by up to 0.4 Å outwards and 0.4 Å inwards, and two O have formed a bond of 1.51 Å.", "The defect's own relaxation in HSE06 gained 0.19 eV at +3, 0.37 eV at +2, 0.10 eV at +1, 0.20 eV at 0, 0.05 eV at −1, 0.50 eV at −2 and 0.03 eV at −3. With self-interaction taken out, the study in r²SCAN traps a hole 1.69 eV from the valence-band top, at a charge of −2. Methods can differ by half an eV or more on such a carrier, even on one structure.", "The following capture's numbers are only for information, and aren't settled, since one of its two states isn't counted as stable. At a charge of 0 the defect can capture a hole from the valence-band top, which frees 2.03 eV. Its luminescence isn't settled, since the run at a charge of +1 with the atoms held didn't finish. This capture is at the level (+1/0), 2.03 eV above the valence-band top and 1.83 eV below the conduction-band bottom. That isn't among the levels above, since the state at a charge of 0 misses being stable by 0.30 eV where it comes nearest. In that state, with one unpaired electron and 92% of the atoms' spin on two O, one O atom nearby moves 1.0 Å towards the site, and then has 1 O at 1.32 Å."]}, "run_times": {"this_property": ["Our DFT code, r²SCAN single point (19 atoms, 54 k-points): 7 s on 4 vCPUs (Intel Xeon 6975P-C).", "Our DFT code, HSE06 single point with band energies (19 atoms, 54 k-points, bands at 5 k-points): 1.8 min on 16 vCPUs (AMD EPYC).", "Our DFT code, r²SCAN single point with band energies (19 atoms, 100 k-points, bands at 4 k-points): 10 s on 4 vCPUs (Intel Xeon Platinum 8488C).", "Our DFT code, r²SCAN DFPT Γ-point phonons, permittivity and Born charges with their ground state (19 atoms, 81 k-points, further k-points of its own for the field's response): 40 s on 16 vCPUs (AMD EPYC).", "pydefect, finite-size charge corrections, 95 runs: 2 to 7 s each on 4 vCPUs, summing to 4.4 min.", "Its runs, timed or not, include those on the perfect crystal, and the semilocal search for the defect's structures."]}}